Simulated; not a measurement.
{"reaction": "[Ga(H₂O)₆]³⁺ + C₄H₄O₅²⁻ ⇌ [Ga(C₄H₄O₅)(H₂O)₃]⁺ + 3 H₂O", "what": "Binding of C₄H₄O₅²⁻, to give Ga(III) with 1 × L-malate, at a net charge of +1", "ligand": {"name": "L-malate", "as_a_neutral_molecule": "C₄H₆O₅", "SMILES_without_its_movable_protons,_and_with_its_donors_numbered": "[O-:1][C@@H](CC([O-:4])=[O:5])C([O-:2])=[O:3]"}, "about": "An equilibrium in water at 25 °C and infinite dilution, of the sort that decides what wet etches, cleans and polishes dissolve and keep in solution. A complex here has one central atom, and is given in its lowest form found, with whatever number of bound waters that has. Ions and ligands are crossed to fill series, so many of these species would really precipitate, polymerise or react further, or form too slowly to be seen, and none of that is considered.", "series": ["Binding of C₄H₄O₅²⁻, to give M(III) with 1 × L-malate, at a net charge of +1", "Binding of L, with a charge of −2, to give Ga(III) with 1 × L, at a net charge of +1", "Binding of C₄H₄O₅²⁻, to give Ga(III) with n × L-malate, at a net charge of +3 − 2n"], "method": {"solvent": "There are two models of the water, both inside a continuum. The fuller one gives each solute 12 explicit outer waters, beyond any that are bound to its centre. The other has no outer waters. The continuum has no hydrogen bonds, and hydrates small or highly charged ions too weakly, so without outer waters a reaction that neutralises charge is often too favourable by many powers of ten.", "structures": "The learned potential OrbMol-v2, with a cheap continuum and corrections from DFT, searched the number of bound waters, the donors, the protons' places, the shape and the conformation. The lowest forms were then relaxed in B3LYP-D4 by PySCF, in C-PCM water with SMD's radii, with def2-SVP on H to F, def2-TZVP on heavier atoms (less the main groups' f functions), and diffuse functions on N, chalcogens and halogens. They were ranked by their free energy in ωB97M-V, the main method, less 8 kJ/mol for each bound water, which is our estimate of its gain from outer waters. The lowest was given outer waters, as were any close second and any likely form with one or two more bound waters, which may last only among outer ones. The lowest of those was then taken, by that method and the potential's vibrations, or by DFT's own where those were in doubt. It's used in every method. The model with no outer waters uses the form from which that cluster was begun, which needn't be its own lowest. Except under its clusters, a species is described below as it is with no outer waters.", "outer_waters": "The learned potential searched about 250 arrangements of the outer waters on that form, and B3LYP-D4 relaxed the whole of the likeliest cluster in which the solute keeps its protons and ligands. Its vibrations are from one-sided differences of DFT's forces, less the potential's estimate of their anharmonic error. A solute X has the chemical potential of X(H₂O)₁₂, less that of (H₂O)₁₂ at a twelfth of the liquid's concentration. One minimum so stands for the liquid's many arrangements. Bound waters may come off as it relaxes, which leaves more than 12 outer ones, and those further ones are subtracted at water's own chemical potential. The solute's conformation isn't searched again among the waters, so it may keep an inner hydrogen bond that they would really open. A free ligand, or an ion with only water's ligands, usually has the mean of two or three independent searches. Any CCSD(T) value with outer waters is ωB97M-V's, plus what CCSD(T) changes in the reaction without them, in which each proton is for this counted as H₃O⁺ less H₂O. There is none if a species has another form among the waters.", "free_energies": "All methods share the terms for nuclear motion: a rigid rotor with B3LYP-D4's unscaled harmonic vibrations, from differences of its forces, with Grimme's free-rotor entropy for modes under about 100 cm⁻¹. Small imaginary wavenumbers, which waters' nearly free turns often give, count as real. The terms include the spin's multiplicity and the symmetry number, which for a complex and its clusters is that of its donors on the nearest ideal polyhedron, halved if it's chiral and its ligand isn't. A linear complex has the whole molecule's, if that is larger. Other forms, conformers and orbital degeneracy aren't counted. Solutes are at 1 mol/L, and water is the pure liquid.", "energies": "Final energies are single points by PySCF, in the def2-TZVPD basis with density fitting, in SMD's continuum of water at 25 °C, with SMD18's radii for Br and I and at least 2 Å for each metal. Elements past Kr have def2's scalar-relativistic core potentials, and there is no other relativity, no spin–orbit coupling and no counterpoise correction. The second continuum is C-PCM, with 1.2 times the van der Waals radii (1.32 Å for H, and at least 2.4 Å for metals) and no surface tensions. The values in a vacuum are on the same structures. There most ions with two or more negative charges don't bind their last electrons, which only the basis holds in. CCSD(T) is a composite estimate of its basis limit in a vacuum, with ωB97M-V's solvation energy added: Hartree–Fock in quadruple zeta, MP2's correlation extrapolated from triple and quadruple zeta (both by PySCF), and Psi4's DLPNO-CCSD(T) less its local MP2 in triple zeta, with its normal cut-offs, but for a tight one on pairs and looser ones on triples. The bases are jun-cc-pV(n+d)Z for H, B to F and Al to Cl, cc-pwCVnZ for the d block, and aug-cc-pwCVnZ less its highest diffuse shell for the heavier p block, with core potentials from Cu on. The d block's outer cores and the heavier p block's d shells are correlated, and other cores are frozen. On 14 small reactions of ours, the local approximation was 0.014 eV (0.6% of their mean size) from canonical CCSD(T) on average, and at most 0.04 eV (3%), and bound every complex a little too weakly.", "water": "With outer waters, a water molecule's chemical potential is the step from (H₂O)₁₂ to (H₂O)₁₃, by the means of about 16 searches of each. Without them, it's that of one molecule in the continuum, at 55.34 mol/L.", "properties": "Charges, spins and Wiberg's bond orders are of ωB97M-V's orbitals in SMD, in intrinsic atomic orbitals that are built on the free atoms' Hartree–Fock orbitals. The frontier levels are that calculation's too, where the lowest empty one is often a diffuse state, and the dipole is about the centre of mass.", "tests": "Of 464 species that were searched again with twice the starts, 13 came out over 14 kJ/mol lower with outer waters, which is 2.5 powers of ten in a constant, and 13 as much higher. The largest fall was 25 kJ/mol. Of 925 searches of outer waters on ions that had several, 1 ended over 25 kJ/mol above their middle one, or the lower of two. Such a stray is left out, but wouldn't be noticed in a complex with a ligand, which nearly always has only one. In 189 reactions with no outer waters, ωB97M-V/def2-QZVPPD was 2.9 kJ/mol from the main method on average (4.2% of their free energies' mean size). In 189 reactions with no outer waters, ωB97M-V by Psi4 was 0.9 kJ/mol from the main method on average (1.3% of their free energies' mean size).", "runs": "The runs below include those on rival forms, whose warnings needn't apply to the forms that are used."}, "results": [{"model": "with 12 outer waters", "equation": "[Ga(H₂O)₆]³⁺ + C₄H₄O₅²⁻ ⇌ [Ga(C₄H₄O₅)(H₂O)₃]⁺ + 3 H₂O", "known_error": "Against 553 binding constants that were measured, or follow from measured constants, ωB97M-V's values with 12 outer waters were 2.5 powers of ten off on average (50% of their mean size), with a mean error of +1.8. The other methods' average misses were: PBE0-D3(BJ) 3.3, r²SCAN-D4 2.9, CCSD(T) 2.5 (on 131). Between like-charged cases that differ only in the ion or the ligand, the 2741 changes were off by 67% of their measured mean size, and 92% of the 1754 of a power of ten or more had the right sign. Within one oxidation state, the 2708 changes were off by 67% of their measured mean size, and 92% of the 1736 of a power of ten or more had the right sign. The check of ωB97M-V, whose marks were 2 powers of ten, 50% and 85%, was missed. For the 80 with a ligand that we class, like this one, as binding by three or more donors, the mean error was +6.2, with a standard deviation of 4.0. For the 22 with this case's charges, the mean error was +1.6, with a standard deviation of 1.7. For the 7 with this ion, the mean error was +3.3, with a standard deviation of 3.2. Too few have this ligand to give an error for those.", "scatter": "Independent searches of one solute's outer waters scatter by about 6 kJ/mol, which here is a standard deviation of about 1.3 in the value.", "log₁₀ K of binding": {"ωB97M-V": 8.3, "PBE0-D3(BJ)": 9.9, "r²SCAN-D4": 8.7, "CCSD(T)": 11.4}, "agreement": "The 4 methods agree in sign, and span 3.1, or 37% of ωB97M-V's value. They share the structures and the model of the water, whose errors aren't in that spread."}, {"model": "with no outer waters", "equation": "[Ga(H₂O)₆]³⁺ + C₄H₄O₅²⁻ ⇌ [Ga(C₄H₄O₅)(H₂O)₃]⁺ + 3 H₂O", "known_error": "Against 553 binding constants that were measured, or follow from measured constants, ωB97M-V's values with no outer waters were 9.3 powers of ten off on average (185% of their mean size), with a mean error of +9.3. The other methods' average misses were: PBE0-D3(BJ) 10.0, r²SCAN-D4 10.1, LC-ωPBE-D3(BJ) 10.4, CCSD(T) 9.1 (on 188). Between like-charged cases that differ only in the ion or the ligand, the 2741 changes were off by 121% of their measured mean size, and 93% of the 1754 of a power of ten or more had the right sign. Within one oxidation state, the 2708 changes were off by 120% of their measured mean size, and 93% of the 1736 of a power of ten or more had the right sign. The check of ωB97M-V, whose marks were 2 powers of ten, 50% and 85%, was missed. For the 80 with a ligand that we class, like this one, as binding by three or more donors, the mean error was +16.8, with a standard deviation of 9.9. For the 22 with this case's charges, the mean error was +14.4, with a standard deviation of 6.3. For the 7 with this ion, the mean error was +16.2, with a standard deviation of 8.6. Too few have this ligand to give an error for those.", "log₁₀ K of binding": {"ωB97M-V": 24.2, "PBE0-D3(BJ)": 24.2, "r²SCAN-D4": 23.7, "LC-ωPBE-D3(BJ)": 25.2, "CCSD(T)": 27.3}, "agreement": "The 5 methods agree in sign, and span 3.6, or 15% of ωB97M-V's value. They share the structures and the model of the water, whose errors aren't in that spread.", "in_another_continuum": {"ωB97M-V in C-PCM": 36.9}}], "free_energy's_parts_kJ_per_mol": {"ωB97M-V energy in a vacuum": -2331.2, "ωB97M-V SMD solvation": 2233.7, "B3LYP-D4 nuclear motion, with spin and symmetry": -40.6, "total with no outer waters": -138.1, "ωB97M-V change to the model with outer waters": 90.5, "total with 12 outer waters": -47.6}, "species": [{"species": "[Ga(H₂O)₆]³⁺", "spin": "singlet", "coordination_number": 6, "shape": "octahedral", "bonds_to_the_centre": [{"donor": "H₂O", "B3LYP-D4_lengths_Å": [1.991, 1.992, 1.993, 1.997, 1.997, 1.997], "ωB97M-V_bond_orders": [0.4, 0.4, 0.4, 0.41, 0.41, 0.41]}], "ωB97M-V_charges_e": {"Ga": 1.45, "H₂O, on average": 0.26}, "most_positive_proton": {"on": "O", "ωB97M-V_charge_e": 0.459, "B3LYP-D4_bond_length_Å": 0.974}, "ωB97M-V_levels_eV": {"highest filled": -13.334, "lowest empty": 0.024}, "ωB97M-V_dipole_D": 5.44, "ωB97M-V_SMD_solvation_energy_kJ_per_mol": -2002.0, "CCSD_T1_diagnostic": 0.0099, "B3LYP-D4_zero_point_energy_kJ_per_mol": 399.4, "symmetry_number": 24, "searched": {"relaxations by the learned potential": 264, "constitutions ranked by DFT": 7, "forms that DFT began to relax": 4}, "its_clusters_with_outer_waters": [{"hydrogen_bonds_given_to_the_outer_waters": 12, "hydrogen_bonds_taken_from_them": 1, "ωB97M-V_charge_on_them_e": 1.03, "B3LYP-D4_bonds_to_the_centre_Å": {"H₂O": [1.981, 1.985, 1.989, 1.994, 2.031, 2.034]}, "ωB97M-V_chemical_potential_less_that_with_no_outer_waters_kJ_per_mol": -91.6}, {"hydrogen_bonds_given_to_the_outer_waters": 12, "hydrogen_bonds_taken_from_them": 2, "ωB97M-V_charge_on_them_e": 1.04, "B3LYP-D4_bonds_to_the_centre_Å": {"H₂O": [1.981, 1.982, 1.991, 1.997, 2.013, 2.026]}, "ωB97M-V_chemical_potential_less_that_with_no_outer_waters_kJ_per_mol": -92.7}, {"hydrogen_bonds_given_to_the_outer_waters": 12, "hydrogen_bonds_taken_from_them": 1, "ωB97M-V_charge_on_them_e": 1.04, "B3LYP-D4_bonds_to_the_centre_Å": {"H₂O": [1.988, 1.988, 1.991, 1.993, 2.008, 2.031]}, "ωB97M-V_chemical_potential_less_that_with_no_outer_waters_kJ_per_mol": -103.5}]}, {"species": "C₄H₄O₅²⁻", "spin": "singlet", "the_ligands'_movable_protons_are_on": {"alcohol O": 1}, "most_positive_proton": {"on": "O", "ωB97M-V_charge_e": 0.385, "B3LYP-D4_bond_length_Å": 0.98}, "ωB97M-V_most_negative_donor's_charge_e": -0.79, "ωB97M-V_levels_eV": {"highest filled": -9.308, "lowest empty": 1.09}, "ωB97M-V_dipole_D": 3.15, "ωB97M-V_SMD_solvation_energy_kJ_per_mol": -828.4, "CCSD_T1_diagnostic": 0.0168, "B3LYP-D4_zero_point_energy_kJ_per_mol": 221.4, "symmetry_number": 1, "searched": {"relaxations by the learned potential": 220, "constitutions ranked by DFT": 3, "forms that DFT began to relax": 3}, "its_clusters_with_outer_waters": [{"hydrogen_bonds_given_to_the_outer_waters": 0, "hydrogen_bonds_taken_from_them": 8, "ωB97M-V_charge_on_them_e": -0.61, "ωB97M-V_chemical_potential_less_that_with_no_outer_waters_kJ_per_mol": -26.5}, {"hydrogen_bonds_given_to_the_outer_waters": 0, "hydrogen_bonds_taken_from_them": 10, "ωB97M-V_charge_on_them_e": -0.67, "ωB97M-V_chemical_potential_less_that_with_no_outer_waters_kJ_per_mol": -29.2}, {"hydrogen_bonds_given_to_the_outer_waters": 0, "hydrogen_bonds_taken_from_them": 8, "ωB97M-V_charge_on_them_e": -0.6, "ωB97M-V_chemical_potential_less_that_with_no_outer_waters_kJ_per_mol": -18.8}]}, {"species": "[Ga(C₄H₄O₅)(H₂O)₃]⁺", "spin": "singlet", "coordination_number": 6, "shape": "octahedral", "opposite_each_other": ["H₂O and alcohol OH of C₄H₄O₅", "H₂O and carboxyl O (like atom 2) of C₄H₄O₅", "H₂O and carboxyl O (like atom 4) of C₄H₄O₅"], "bonds_to_the_centre": [{"donor": "carboxyl O (like atom 4) of C₄H₄O₅", "B3LYP-D4_lengths_Å": [1.931], "ωB97M-V_bond_orders": [0.49]}, {"donor": "carboxyl O (like atom 2) of C₄H₄O₅", "B3LYP-D4_lengths_Å": [1.946], "ωB97M-V_bond_orders": [0.46]}, {"donor": "alcohol OH of C₄H₄O₅", "B3LYP-D4_lengths_Å": [2.056], "ωB97M-V_bond_orders": [0.33]}, {"donor": "H₂O", "B3LYP-D4_lengths_Å": [1.998, 2.012, 2.021], "ωB97M-V_bond_orders": [0.4, 0.38, 0.38]}], "ωB97M-V_charges_e": {"Ga": 1.36, "C₄H₄O₅": -1.1, "H₂O, on average": 0.25}, "the_ligands'_movable_protons_are_on": {"alcohol O, bound to the centre": 1}, "most_positive_proton": {"on": "O", "ωB97M-V_charge_e": 0.456, "B3LYP-D4_bond_length_Å": 0.974}, "ωB97M-V_levels_eV": {"highest filled": -10.439, "lowest empty": 0.367}, "ωB97M-V_dipole_D": 22.89, "ωB97M-V_SMD_solvation_energy_kJ_per_mol": -504.3, "CCSD_T1_diagnostic": 0.0144, "B3LYP-D4_zero_point_energy_kJ_per_mol": 432.6, "symmetry_number": 1, "searched": {"relaxations by the learned potential": 264, "constitutions ranked by DFT": 32, "forms that DFT began to relax": 9}, "other_forms": [{"form": "[Ga(C₄H₄O₅)(H₂O)₄]⁺", "spin": "singlet", "shape": "octahedral", "donors": {"alcohol O of C₄H₄O₅": 1, "carboxyl O (like atom 2) of C₄H₄O₅": 1, "H₂O": 4}, "the_ligands'_movable_protons_are_on": {"carboxyl O (like atom 4)": 1}, "free_energy_above_it_with_no_outer_waters_kJ_per_mol": {"ωB97M-V": 2.7, "PBE0-D3(BJ)": 3.2, "r²SCAN-D4": 0.2, "LC-ωPBE-D3(BJ)": 7.9}}], "B3LYP-D4_harmonic_wavenumbers_cm⁻¹": "58 71 82 100 112 128 146 156 165 180 202 218 241 252 272 310 333 368 388 397 425 445 484 493 504 514 550 583 617 701 717 730 743 759 841 885 911 960 1022 1058 1180 1213 1296 1315 1343 1367 1396 1413 1587 1593 1601 1658 1709 3062 3126 3138 3712 3713 3715 3719 3784 3786 3788", "B3LYP-D4_atoms_Å": "Ga 0.000 0.000 0.000; O -0.841 -0.496 1.810; C -2.155 -1.007 1.476; C -3.126 0.134 1.171; C -2.724 1.140 0.092; O -1.508 1.147 -0.373; O -3.564 1.954 -0.296; C -1.946 -1.932 0.266; O -0.922 -1.647 -0.477; O -2.738 -2.840 0.040; H -2.528 -1.603 2.318; H -3.282 0.714 2.096; H -4.105 -0.287 0.901; O 1.700 -1.020 0.393; O 0.957 1.550 0.854; O 0.713 0.287 -1.844; H -0.890 0.190 2.501; H 1.625 -1.983 0.268; H 2.086 -0.888 1.278; H 1.896 1.682 0.632; H 0.517 2.410 0.730; H 0.285 0.993 -2.360; H 1.674 0.411 -1.937", "forms_compared_with_outer_waters": {"about": "Each is from its own search, and as DFT left it. Their free energies are by ωB97M-V and the learned potential's vibrations, and are unsure by about 10 kJ/mol. ", "forms": [{"form": "[Ga(C₄H₄O₅)(H₂O)₃]⁺", "spin": "singlet", "shape": "octahedral", "donors": {"alcohol OH of C₄H₄O₅": 1, "carboxyl O (like atom 4) of C₄H₄O₅": 1, "carboxyl O (like atom 2) of C₄H₄O₅": 1, "H₂O": 3}, "the_ligands'_movable_protons_are_on": {"alcohol O, bound to the centre": 1}, "free_energy_kJ_per_mol": 0}, {"form": "[Ga(C₄H₄O₅)(H₂O)₄]⁺", "spin": "singlet", "shape": "octahedral", "donors": {"alcohol O of C₄H₄O₅": 1, "carboxyl O (like atom 2) of C₄H₄O₅": 1, "H₂O": 4}, "the_ligands'_movable_protons_are_on": {"carboxyl O (like atom 4)": 1}, "free_energy_kJ_per_mol": 5}]}, "its_clusters_with_outer_waters": [{"hydrogen_bonds_given_to_the_outer_waters": 7, "hydrogen_bonds_taken_from_them": 4, "ωB97M-V_charge_on_them_e": 0.44, "B3LYP-D4_bonds_to_the_centre_Å": {"carboxyl O (like atom 4) of C₄H₄O₅": [1.973], "carboxyl O (like atom 2) of C₄H₄O₅": [1.974], "alcohol OH of C₄H₄O₅": [2.041], "H₂O": [1.972, 1.981, 2.009]}, "ωB97M-V_chemical_potential_less_that_with_no_outer_waters_kJ_per_mol": -57.4}], "the_first_cluster's_B3LYP-D4_atoms_Å": "Ga 0.000 0.000 0.000; O -0.555 -0.138 1.960; C -1.570 -1.157 2.018; C -2.937 -0.605 1.601; C -2.973 0.177 0.295; O -1.899 0.378 -0.375; O -4.067 0.634 -0.097; C -1.117 -2.297 1.092; O -0.334 -1.942 0.124; O -1.522 -3.443 1.275; H -1.630 -1.549 3.042; H -3.315 0.067 2.387; H -3.663 -1.429 1.528; O 1.952 -0.337 0.334; O 0.447 1.915 0.241; O 0.214 0.006 -1.960; H -0.889 0.741 2.355; H 2.237 -1.222 -0.035; H 2.517 0.365 -0.075; H 1.225 2.203 -0.292; H -0.294 2.591 0.201; H -0.270 0.781 -2.385; H 1.141 0.001 -2.349; O -3.221 2.781 -1.624; H -3.937 3.364 -1.973; H -3.656 2.007 -1.193; O -1.607 3.519 0.403; H -2.247 3.341 -0.339; H -1.467 4.478 0.423; O -5.214 4.418 -2.587; H -5.192 5.307 -2.198; H -5.153 4.570 -3.544; O 2.557 0.156 -3.138; H 2.293 0.253 -4.096; H 3.140 -0.618 -3.092; O -1.486 2.119 2.832; H -1.609 2.669 2.023; H -0.857 2.612 3.381; O 2.233 -2.819 -0.574; H 2.389 -2.898 -1.528; H 1.260 -2.864 -0.471; O 2.852 1.859 -1.016; H 3.658 2.391 -0.938; H 2.881 1.421 -1.898; O 1.652 0.362 -5.648; H 1.817 1.214 -6.080; H 0.665 0.306 -5.548; O -1.042 0.163 -5.235; H -1.124 -0.664 -4.708; H -1.163 0.871 -4.566; O -6.351 0.574 1.454; H -5.524 0.593 0.917; H -6.520 1.502 1.674; O -1.087 1.997 -3.106; H -0.538 2.789 -3.218; H -1.890 2.294 -2.601; O -1.167 -1.985 -3.409; H -0.577 -2.730 -3.597; H -0.667 -1.420 -2.783"}], "run_times": ["a search by a learned potential (OrbMol-v2, with a cheap continuum), with single points by B3LYP-D4 in C-PCM water in PySCF, 2 runs (3 to 22 atoms): 18 to 231 s each on 8 vCPUs (AMD EPYC).", "relaxation of the likeliest forms by B3LYP-D4 in C-PCM water, in PySCF (19 atoms): 287 s on 8 vCPUs (AMD EPYC).", "a search by a learned potential (OrbMol-v2, with a cheap continuum), with single points and forces by B3LYP-D4 in C-PCM water in PySCF (22 atoms): 124 s on 8 vCPUs (Intel Xeon).", "relaxation of the likeliest forms by B3LYP-D4 in C-PCM water, in PySCF, 2 runs (3 to 13 atoms): 17 to 123 s each on 4 vCPUs (AMD EPYC).", "vibrations by B3LYP-D4 in C-PCM water, in PySCF, 2 runs (3 to 13 atoms): 5 to 327 s each on 4 vCPUs (AMD EPYC).", "def2-TZVPD single points in PySCF, in four functionals in SMD water, and in ωB97M-V also in C-PCM and a vacuum, 8 runs (3 to 23 atoms): 11 to 1,154 s each on 4 vCPUs (AMD EPYC, Intel Xeon).", "vibrations by B3LYP-D4 in C-PCM water, in PySCF, 3 runs (19 to 26 atoms): 291 to 1,017 s each on 16 vCPUs (AMD EPYC, Intel Xeon).", "a search of outer waters by a learned potential (OrbMol-v2, with a cheap continuum), 8 runs (49 to 62 atoms): 715 to 1,630 s each on 32 vCPUs (AMD EPYC, Intel Xeon).", "relaxation with outer waters by B3LYP-D4 in C-PCM water, in PySCF, 7 runs (49 to 59 atoms): 631 to 1,305 s each on 16 vCPUs (AMD EPYC, Intel Xeon).", "vibrations with outer waters by B3LYP-D4 in C-PCM water, in PySCF, 15 runs (49 to 59 atoms): 943 to 3,907 s each on 32 vCPUs (AMD EPYC, Intel Xeon).", "def2-TZVPD single points in PySCF, in three functionals in SMD water, 6 runs (49 to 55 atoms): 912 to 1,044 s each on 16 vCPUs (AMD EPYC, Intel Xeon).", "a search by a learned potential (OrbMol-v2, with a cheap continuum), with single points by B3LYP-D4 in C-PCM water in PySCF (13 atoms): 95 s on 16 vCPUs (AMD EPYC).", "a search by a learned potential (OrbMol-v2, with a cheap continuum), with single points and forces by B3LYP-D4 in C-PCM water in PySCF (29 atoms): 1,306 s on 16 vCPUs (AMD EPYC).", "relaxation of the likeliest forms by B3LYP-D4 in C-PCM water, in PySCF (29 atoms): 1,173 s on 16 vCPUs (AMD EPYC).", "def2-TZVPD single points in PySCF, in four functionals in SMD water, and in ωB97M-V also in C-PCM and a vacuum, 3 runs (26 to 29 atoms): 605 to 1,158 s each on 8 vCPUs (AMD EPYC).", "relaxation with outer waters by B3LYP-D4 in C-PCM water, in PySCF (62 atoms): 819 s on 32 vCPUs (AMD EPYC).", "def2-TZVPD single points in PySCF, in three functionals in SMD water, 2 runs (59 to 62 atoms): 1,172 to 1,645 s each on 32 vCPUs (AMD EPYC, Intel Xeon)."]}